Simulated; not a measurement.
{"formula": "Sr12Bi4PN3", "space_group": "Im-3m", "property": "orbital make-up of the electronic states", "method": {"name": "r²SCAN+rVV10, with Löwdin's projections of the states", "program": "our DFT code", "known_error": "In our tests on 61 crystals, our DFT code and VASP agreed within 0.05 eV on a centre and 1 point on a share nine times in ten, but another choice of orbitals often changes a share by 10 to 60% of itself, and typically moves a centre by 0.1 eV, or by 0.3 for an early metal's d and 0.7 for a metal's p."}, "notes": ["Our DFT code projects the states on free atoms' orbitals, made orthogonal by Löwdin's method, and our own script averages over energy, so counts and shares are approximate.", "A shell's centre is the mean energy of the middle 80% of its filled states, over all its element's atoms, and its marks are the means around their 10% and 90% points. Its count includes its share of the bonds, so a formally empty shell has one too.", "What a shell has below the lowest energy that is counted, as in the 2s bands of N, O and F, is left out, so its count can be short.", "Energies are from the valence-band top, and states are counted down to −12 eV, or −17 for Bi 6s. A shell may have gaps between its marks, so its centre is a mean and needn't be a level. Weight in a distant band can pull a mark far out, and the centre too.", "The shares of the highest filled and the lowest empty state are means over any states that are degenerate with them. Those within 0.3 eV can differ, since a flatter band nearby can outweigh that state.", "The rest of the states lies in shells that aren't named, such as most elements' outer s, or in no orbital, as between the atoms. Most metals' empty p shells aren't projected on, so their neighbours' counts and shares take in part of that weight.", "The empty d shell of Sr is projected on for the shares, and not for the counts.", "The d shell of Sr is wide enough to take in part of the neighbours' states, so its weight in the filled states can be too high.", "These states are calculated without spin–orbit coupling, which would split Bi 6p, and could mix or swap the make-up of the band edges.", "The remaining notes are on the crystal's structure and ground state.", "The ground state's two gaps alone don't show whether spin–orbit coupling has inverted the bands.", "Without spin–orbit coupling, the gap in r²SCAN+rVV10 of a compound of Pb, Bi or Po can be far wider than the real one, as it is in PbTe and Bi₂Te₃.", "With spin–orbit coupling a gap in r²SCAN+rVV10 is usually too narrow, unless the bands are inverted, so it needn't be nearer the real one than the gap without."], "values": {"filled_shells": {"Bi 6s": {"electrons_per_atom": 1.8, "centre_eV": -10.22, "lower_mark_eV": -10.3, "upper_mark_eV": -10.2}, "Bi 6p": {"electrons_per_atom": 4.8, "centre_eV": -1.72, "lower_mark_eV": -2.7, "upper_mark_eV": -1.1}, "P 3p": {"electrons_per_atom": 5.0, "centre_eV": -1.31, "lower_mark_eV": -2.6, "upper_mark_eV": -0.5}, "N 2p": {"electrons_per_atom": 4.9, "centre_eV": -1.51, "lower_mark_eV": -2.5, "upper_mark_eV": -0.9}}, "shares_within_0.3_eV_of_the_valence_band_top_percent": {"N 2p": 33, "P 3p": 28, "Bi 6p": 21, "Sr 4d": 13, "the rest": 4}, "shares_within_0.3_eV_of_the_conduction_band_bottom_percent": {"Sr 4d": 81, "Bi 6p": 3, "Bi 6s": 2, "the rest": 13}, "shares_of_the_highest_filled_state_percent": {"N 2p": 35, "Bi 6p": 32, "P 3p": 27, "Sr 4d": 2, "the rest": 4}, "shares_of_the_lowest_empty_state_percent": {"Sr 4d": 90, "the rest": 10}}, "structure": {"cell": {"a": 10.656}, "sites": [["Sr", "12d", 0.25, 0, 0.5], ["Sr", "12e", 0.2653, 0, 0], ["Bi", "8c", 0.25, 0.25, 0.25], ["P", "2a", 0, 0, 0], ["N", "6b", 0, 0.5, 0.5]], "relaxed_in": "r²SCAN+rVV10", "starting_structure": "a calculated one from the Alexandria database"}, "ground_state": {"method": "r²SCAN+rVV10", "program": "our DFT code", "energy_above_hull_meV_per_atom": 39, "magnetic_order": "none"}, "run_times": {"this_property": ["Our DFT code, r²SCAN+rVV10 single point with density of states, 2 runs (20 atoms, 4×4×4 k-mesh, 8×8×8 k-mesh for the density of states): 38 to 44 s each on 16 vCPUs.", "Of these, the runs added for the analysis of the shells (methods run: r²SCAN+rVV10) used 12 vCPU-minutes.", "Of these, the runs added for the analysis of the band edges (methods run: r²SCAN+rVV10) used 10 vCPU-minutes.", "A calculation may also rest on runs that weren't added for it."]}}